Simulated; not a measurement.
{"formula": "Ba2ZrTiN4", "space_group": "P4mm", "property": "Seebeck coefficient against doping and temperature", "of": {"carriers": "holes"}, "method": {"name": "Boltzmann equation at a constant relaxation time, on r²SCAN's bands with spin–orbit coupling", "program": "The DFT code and BoltzTraP2 26.3.1", "known_error": "In our only tests with gaps over 1 eV in r²SCAN, on three oxides and TiCoSb, whose gaps reach 2.2 eV, it fell short of all 14 measured coefficients, typically by a third. Our checks add no k-points between the lines that a note describes, so a value can occasionally be off by several times what they show, above all where many bands cross near an edge, as in a supercell."}, "notes": ["Each mass is that of one parabolic band with as many holes and the same conductivity or Seebeck coefficient. Those are of the holes alone, and count the undoped crystal's own among them.", "While one sign of carrier conducts, the coefficient depends on how the relaxation time changes with energy, and not on its length. The second set of values has scattering in proportion to the density of states, which in doped crystals missed measurements by more, nearly always falling short, and sometimes had the wrong sign.", "Doping only moves the Fermi level in the static crystal's bands, which is crude at 10²¹ per cm³. Phonon drag and polarons are left out, and whether the crystal can be so doped or so heated isn't calculated.", "The remaining notes are on the crystal's structure and ground state.", "The gap in r²SCAN is typically 20 to 30% too narrow, by our tests."], "caution": "Some of these results are doubtful; see the notes after them.", "values": {"net_doping_per_cm3": [1e+18, 1e+19, 1e+20, 1e+21], "seebeck_coefficient_microvolt_per_K": {"300 K": [545, 349, 173, 88], "600 K": [686, 488, 299, 149], "900 K": [696, 562, 367, 190]}, "seebeck_coefficient_with_scattering_by_density_of_states_microvolt_per_K": {"300 K": [492, 295, 109, 24], "600 K": [586, 389, 198, 70], "900 K": [344, 459, 270, 116]}, "seebeck_coefficient_by_axis_microvolt_per_K": {"a": {"300 K": [545, 349, 173, 87], "600 K": [685, 488, 299, 149], "900 K": [695, 562, 367, 190]}, "c": {"300 K": [621, 439, null, null], "600 K": [null, null, null, null], "900 K": [null, null, null, null]}}, "conductivity_over_relaxation_time_1e18_per_ohm_m_s": {"300 K": [0.036, 0.35, 3.3, 29], "600 K": [0.03, 0.3, 3.0, 27], "900 K": [0.029, 0.27, 2.7, 26]}, "conductivity_over_relaxation_time_by_axis_1e18_per_ohm_m_s": {"a": {"300 K": [0.053, 0.53, 4.9, 42], "600 K": [0.045, 0.45, 4.4, 40], "900 K": [0.043, 0.41, 4.0, 38]}, "c": {"300 K": [0.00018, 0.0017, null, null], "600 K": [null, null, null, null], "900 K": [null, null, null, null]}}, "undoped_seebeck_coefficient_microvolt_per_K": {"600 K": -398, "900 K": -260}, "undoped_seebeck_coefficient_with_scattering_by_density_of_states_microvolt_per_K": {"600 K": -866, "900 K": -632}, "undoped_seebeck_coefficient_by_axis_microvolt_per_K": {"a": {"600 K": -400, "900 K": -262}, "c": {"600 K": null, "900 K": null}}, "undoped_conductivity_over_relaxation_time_1e18_per_ohm_m_s": {"600 K": 0.00018, "900 K": 0.012}, "undoped_conductivity_over_relaxation_time_by_axis_1e18_per_ohm_m_s": {"a": {"600 K": 0.00026, "900 K": 0.018}, "c": {"600 K": null, "900 K": null}}, "undoped_carriers_of_each_sign_per_cm3": {"600 K": 1700000000000000.0, "900 K": 1.3e+17}, "fermi_level_below_the_valence_band_top_eV": {"300 K": [-0.1, -0.04, 0.03, 0.17], "600 K": [-0.27, -0.15, -0.02, 0.14], "900 K": [-0.47, -0.29, -0.11, 0.11]}, "conductivity_mass_in_electron_masses": {"300 K": [0.79, 0.8, 0.86, 0.99], "600 K": [0.93, 0.93, 0.95, 1.0], "900 K": [1.0, 1.0, 1.0, 1.1]}, "seebeck_mass_in_electron_masses": {"300 K": [1.5, 1.5, 1.6, 3.1], "600 K": [2.2, 2.2, 2.4, 3.0], "900 K": [2.6, 2.6, 2.7, 2.9]}, "highest_power_factor_over_relaxation_time_1e10_W_per_m_K2_s": {"300 K": 22, "600 K": 60, "900 K": 92}, "doping_at_that_power_factor_per_cm3": {"300 K": 1e+21, "600 K": 1e+21, "900 K": 1e+21}, "seebeck_coefficient_at_that_power_factor_microvolt_per_K": {"300 K": 88, "600 K": 149, "900 K": 190}, "with_a_coefficient_of_at_least_100_microvolt_per_K": {"highest_power_factor_over_relaxation_time_1e10_W_per_m_K2_s": {"300 K": 20}, "doping_at_that_power_factor_per_cm3": {"300 K": 7e+20}, "seebeck_coefficient_at_that_power_factor_microvolt_per_K": {"300 K": 101}}, "gap_of_these_bands_eV": 1.14}, "structure": {"cell": {"a": 4.066, "c": 8.283}, "sites": [["Ba", "1a", 0, 0, 0], ["Ba", "1b", 0.5, 0.5, 0.3191], ["Zr", "1a", 0, 0, 0.5948], ["Ti", "1b", 0.5, 0.5, 0.7635], ["N", "1a", 0, 0, 0.3531], ["N", "1b", 0.5, 0.5, 0.9816], ["N", "2c", 0.5, 0, 0.6924]], "relaxed_in": "r²SCAN", "starting_structure": "a calculated one from the Open Quantum Materials Database"}, "ground_state": {"method": "r²SCAN", "program": "dft", "energy_above_hull_meV_per_atom": 8, "magnetic_order": "none"}, "notes_on_the_results": {"notes": ["The undoped crystal's own electrons and holes change the coefficient by 10 μV/K or more up to 10¹⁸ per cm³ at 900 K, and the second set's often at heavier doping and lower temperature too. Those values hang on the gap, and on giving electrons and holes the same relaxation time. r²SCAN usually makes a gap too narrow. HSE06 gives these bands a gap of 1.86 eV.", "The bands have a gap of 1.14 eV, against a gap of 1.19 eV without spin–orbit coupling.", "Within 0.3 eV of their top, the valence bands have maxima at Z (one valley), at Z (one valley, 0.10 eV lower), at A (one valley, 0.12 eV lower) and at A (one valley, 0.16 eV lower). Valleys with a barrier of under 15 meV between them count as one. Where two bands cross, the interpolation can make the crossing look like a valley.", "The sums count the calculated bands' states within 1.2 eV of the band edges, with BoltzTraP2's limit on the Fermi function's argument (fd._FD_XMAX) set to 60. For the second set, our script finds the mean squared velocity at each energy in bins of 0.005 meV, on up to eight randomly shifted k-meshes.", "BoltzTraP2 interpolated the bands from 347 k-points that symmetry leaves distinct, and misses further points near the edges by about 1 meV. The crystal's lattice planes lie up to 8.3 Å apart, so each k-point near a band edge was put on a line of 12 across the zone, at right angles to those planes. As a check, the sums were repeated with lines of half as many, and with a Fourier series that is smoother from one line to the next, each time with other random shifts. That changes the given tables of Seebeck coefficients and conductivities by 4% or less, with a coefficient's size taken as at least 86 μV/K and at most 500. Any that it changes by over 5%, or doesn't give, is null, as is an axis's coefficient wherever its conductivity is. So is any mass or power factor that rests on one, or itself changes by over 10%, or whose best doping isn't settled.", "The undoped values hang on the gap, and the coefficient above all on the assumption that electrons and holes have the same relaxation time. At 600 K they hold only for a perfect crystal, since a real one's defects can outnumber so few carriers. At 300 K so few carriers cross the gap that they aren't given.", "The values without an axis are for grains of all orientations side by side. It can conduct under 5% as well along c as it does at best, so the coefficient there is of little use, and a few carriers of the other sign can set it.", "The highest power factor is sought among the dopings of 10¹⁷ to 10²¹ per cm³ that give the coefficient the carriers' own sign, and leave the Fermi level within 0.5 eV of the gap. At 300, 600 and 900 K it is still rising at one of those limits. At 300 K its coefficient is under 100 μV/K in size, so the carriers' own conduction of heat would leave a poor thermoelectric."]}, "run_times": {"this_property": ["r²SCAN+SOC single point with band energies, 3 runs (8 atoms, 64 k-points): from 6 s (bands at 40 k-points) to 34 s (bands at 114 k-points) on 16 vCPUs, summing to 55 s.", "r²SCAN+SOC single point with band energies (8 atoms, 64 k-points, bands at 152 k-points): 90 s on 4 vCPUs (Intel Xeon).", "BoltzTraP2, band interpolation and Boltzmann transport, 3 runs (8 atoms, 16 bands): from 30 s (347 irreducible k-points) to 39 s (222 irreducible k-points) on 4 vCPUs (AMD EPYC), summing to 1.7 min.", "BoltzTraP2, band interpolation and search for valleys (8 atoms, 16 bands, 201 irreducible k-points): 2 s on 4 vCPUs (AMD EPYC).", "Together these used 28 vCPU-minutes."]}}